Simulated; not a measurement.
{"formula": "Gd2ZnO4", "space_group": "C2/m", "property": "lattice thermal conductivity", "of": {"temperature_K": 300}, "method": {"name": "the phonons' Boltzmann equation with three-phonon, four-phonon and isotope scattering but none by spins, and wave-like tunnelling between branches, on forces from r²SCAN", "program": "The DFT code, phono3py 4.13 and FourPhonon 1.3, with our own scripts for the force constants", "known_error": "In our tests near 300 K, some in PBEsol, crystals that were too anharmonic for this method or had imaginary modes came out at 0.3 to 4 times the measured value."}, "notes": ["The crystal is taken as perfectly ordered, and any mixing of its elements on one kind of site, as in a solid solution, would usually lower the conductivity, and greatly if their masses differ widely.", "The forces are those of the antiferromagnetic state that was calculated, at 0 K. Heat that the spins carry is left out, and so is their scattering of phonons. That scattering would lower the lattice's part, above all where the spins are disordered. In our test at 300 K, MnF₂, MnO and MnTe, and NiO and Fe₂O₃ with a U, came out at 0.7 to 1.4 times their measured conductivities, but Cr₂O₃ at 3.4 times.", "An element's sites are numbered in the order in which the structure lists them.", "Wavevectors q are in the reciprocal axes of the conventional cell.", "The remaining notes are on the crystal's structure and ground state.", "The gap in r²SCAN is typically 20 to 30% too narrow, by our tests.", "r²SCAN can choose the wrong magnetic order, or give one to a crystal that really has none."], "caution": "Some of these results are doubtful; see the notes after them.", "values": {"conductivity_W_per_m_K": null}, "structure": {"cell": {"a": 13.507, "b": 3.605, "c": 9.823, "beta": 120.53}, "sites": [["Gd", "4i", 0.1136, 0, 0.4515], ["Gd", "4i", 0.3444, 0, 0.1867], ["Zn", "4i", 0.3458, 0, 0.7865], ["O", "4i", 0.0796, 0, 0.6546], ["O", "4i", 0.2551, 0, 0.3655], ["O", "4i", 0.2966, 0, 0.9298], ["O", "4i", 0.4525, 0, 0.7212]], "relaxed_in": "r²SCAN", "starting_structure": "a guess, made by putting other elements into another crystal's structure, and relaxing or resizing it with learned potentials"}, "ground_state": {"method": "r²SCAN", "program": "dft", "energy_above_hull_meV_per_atom": 53, "magnetic_order": "antiferromagnetic", "kind_of_order_is_decided_in_this_method": false}, "notes_on_the_results": {"notes": ["The conductivity isn't settled, since at 300 K the calculated widths of its phonons are on average 16.1% of their frequencies, counting none as over 100%, and we trust this perturbation theory only up to 8%. Without four-phonon scattering, whose calculated rates are unsure once they are so high, the mean width would be 7.8%. The fitted force constants give no imaginary phonon.", "The solution itself came to 1.11 W/(m K), as a mean over directions. That and the figures below may be far off, and count as no values. In our tests, crystals that were too anharmonic mostly came out at 0.4 to 0.9 times their measured conductivities, but CuI at 4 times. The force constants were fitted to the forces in 50 randomly displaced supercells, with Born charges found by perturbation theory with PBEsol, on the crystal as relaxed in that.", "By direction, the solution came to 1.25 W/(m K) along a, 0.93 along b and 1.25 along c, and its principal values are 0.93, 1.13 and 1.29. The lowest lies along b.", "The heat capacity is 2.33 MJ/(m³ K). In displacements as large as classical thermal motion's, the cubic forces are 16% of the harmonic ones. The strongest bonds set that figure, which says little of a loosely held atom. Over all the modes, most of which carry little heat, the phonons' widths are on average 16.1% of their frequencies, and would be 7.8% without four-phonon scattering. Four-phonon collisions make 39% of the scattering of those that carry the heat.", "Half of the heat is carried by phonons below 100 cm⁻¹, and nine tenths below 419, in a spectrum that reaches 719. Half is carried by free paths of over 1.7 nm, in modes that hold 1.9% of the heat capacity. Half is carried by phonons that are faster than 2.3 km/s, and half by those that live longer than 0.90 ps. These medians follow whichever modes still carry the heat, so more scattering can raise them.", "By frequency, in steps of 50 cm⁻¹ from zero, the shares of the heat are 39, 11, 15, 8, 3, 3, 5, 4, 3 and 3%, with 5% above 500. By branch, counted from the lowest at each wavevector, the first 6 carry 6, 32, 3, 2, 2 and 4%, and the other 36 together 51%.", "These are the 8 modes with the largest shares of the heat on this mesh of 450 wavevectors, each with its number of equivalent wavevectors, its frequency, speed and lifetime, and their joint share: branch 2 at q = (1/3, 0, 0), ×2, 30 cm⁻¹, 3.0 km/s, 53 ps, 13.4%; branch 2 at q = (0, 0, 1/5), ×2, 21 cm⁻¹, 2.8 km/s, 53 ps, 10.7%; branch 1 at q = (1/3, 0, −1/5), ×2, 22 cm⁻¹, 2.4 km/s, 28 ps, 4.7%; branch 2 at q = (0, 1/15, 0), ×2, 20 cm⁻¹, 3.2 km/s, 11 ps, 2.2%; branch 2 at q = (1/3, 1/15, 0), ×4, 34 cm⁻¹, 3.1 km/s, 4.6 ps, 1.9%; branch 6 at q = (1/3, 0, −2/5), ×2, 80 cm⁻¹, 4.8 km/s, 2.9 ps, 1.3%; branch 6 at q = (1/3, 1/15, −2/5), ×4, 85 cm⁻¹, 4.2 km/s, 1.5 ps, 1.0%; branch 2 at q = (1/3, 1/15, −1/5), ×4, 29 cm⁻¹, 2.8 km/s, 2.3 ps, 0.8%. The modes nearest Γ also stand for the longer waves that the mesh misses, so their shares, and those of the lowest frequencies, depend on the mesh. The four-phonon rates are sampled at random, so the lifetime and share of a mode that is scattered mostly that way can be far off.", "It would be 92% higher without four-phonon scattering, the same with one isotope of each element, and the same by relaxation times, which treat every collision as resisting the flow. The rise without four-phonon scattering is more than those collisions' share suggests, partly since it rests on modes with little other scattering, which are sampled coarsely. Tunnelling between modes gives 42% of it, or 0.46 W/(m K), which is left out of the shares of the heat above. Our own correction for the longest sound waves, which phono3py's mesh samples poorly, gives 9% of the conductivity. In grains of 100 nm, whose walls scatter every phonon, it is 0.97 W/(m K), or 87% as much. Of the heat in those grains, tunnelling aside, half is carried below 134 cm⁻¹ and nine tenths below 449, and the lowest three branches carry 26%. With the bulk crystal's tunnelling, the conductivity within such a grain is 1.05 W/(m K) along a, 0.91 along b and 1.06 along c. Tunnelling isn't calculated again for the mean values without four-phonon scattering, with one isotope of each element and in grains, but is held at 0.46 W/(m K).", "By the fitted force constants, the lowest optical mode at Γ is 41 cm⁻¹, moving the atoms mostly along b, with 78% of its kinetic energy on Zn and 19% on Gd (14% on Gd1); and the lowest mode of the waves that double the cell, at q = (0, 0, 1/2), is 30 cm⁻¹, moving the atoms mostly along b, with 64% of its kinetic energy on Zn and 31% on Gd (18% on Gd2 and 13% on Gd1). Under 40 cm⁻¹ the fit can be off by tens of cm⁻¹, and can hide a weak instability.", "At 300 K its phonons are strongly damped. Heat then also shifts their frequencies, which is left out, and can change the value by a third or more.", "A separate calculation of its harmonic spectrum, by frozen waves, found no imaginary mode at its own wavevectors.", "The remaining notes are on the crystal's structure and ground state.", "The magnetic order is undecided, since the lowest states are too close to rank with confidence."]}, "run_times": {"this_property": ["Drawing of randomly displaced supercells: 2 s on 4 vCPUs (Intel Xeon).", "r²SCAN single point, 54 runs (spin-polarised): from 30 s (84 atoms, 4 k-points) to 2.0 min (140 atoms, 4 k-points) on 16 vCPUs (AMD EPYC), summing to 52 min.", "PBEsol single point (28 atoms, 24 k-points, spin-polarised): 18 s on 4 vCPUs (AMD EPYC).", "PBEsol single point (28 atoms, 108 k-points, spin-polarised): 23 s on 16 vCPUs (AMD EPYC).", "PBEsol relaxation (28 atoms, 24 k-points, spin-polarised, 6 steps): 11 s on 16 vCPUs (AMD EPYC).", "PBEsol single point with band energies, 3 runs (28 atoms, 108 k-points, spin-polarised): from 21 s (bands at 6 k-points) to 48 s (bands at 71 k-points) on 16 vCPUs (AMD EPYC), summing to 90 s.", "PBEsol DFPT permittivity and Born charges with their ground state (28 atoms, 42 k-points, 128-point k-mesh for the field's response in a reduced basis, spin-polarised): 9.5 min on 16 vCPUs (AMD EPYC).", "phono3py and FourPhonon, phonon Boltzmann transport with three-phonon scattering and randomly sampled four-phonon processes, after a fit of force constants to given forces (14 atoms, 450 three-phonon q-points): 4.0 min on 16 vCPUs (Intel Xeon).", "Together these used 18 vCPU-hours."]}}